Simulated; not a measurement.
{"formula": "BaTe2F10", "space_group": "C2/c", "property": "point defect", "of": {"defect": "interstitial F"}, "method": {"name": "HSE06 supercell at one k-point, with the atoms held where r²SCAN+rVV10 left them after a search in PBEsol, and corrected for its size", "program": "VASP 6.6.1, with our DFT code for the band gap and the permittivities, and pydefect 0.10.1 for the correction", "known_error": "This sort of defect wasn't checked systematically, but donors' levels deeper than 0.1 eV were 0.3 eV from measured ones on average, and anion vacancies' 0.5 eV; it binds localised holes less deeply than our study in r²SCAN, by up to 2 eV in the widest gaps."}, "notes": ["Charges from +1 to −1 were calculated, in a supercell of 78 atoms whose images lie 10.0 Å apart. There, at one mean-value k-point, away from Γ, VASP relaxed nine defect structures with PBEsol, and then, with r²SCAN+rVV10, the best at each charge that the defect held. A relaxation stops, often at its first step in the second functional, once it is predicted to gain under 4 meV more in the first or 8 meV in the second, and that gain is counted. One that runs out of steps may have up to 50 meV left. The size correction (after Kumagai and Oba) uses a static permittivity of 6.4 to 10.0 by axis.", "Each charge's spin was chosen at a k-point that splits degenerate levels, and in PBEsol unless another came close there, so a higher one may be the true one. Only its likeliest places were calculated, so a lower one may have been missed. Only the nearest neighbours are listed, so longer bonds may be left out.", "The remaining notes are on the crystal's structure and ground state.", "The gap of a halide in r²SCAN+rVV10 is typically 25 to 35% too narrow, by our tests."], "caution": "Some of these results are doubtful; see the notes after them.", "values": {"host_band_gap_eV": 6.56, "stable_charges": [1, 0, -1], "transition_levels": [{"charges": "+1/0", "above_valence_band_eV": 1.97, "below_conduction_band_eV": 4.59}, {"charges": "0/-1", "above_valence_band_eV": 2.38, "below_conduction_band_eV": 4.18}]}, "structure": {"cell": {"a": 17.112, "b": 4.816, "c": 9.992, "beta": 111.54}, "sites": [["Ba", "4e", 0, 0.04, 0.25], ["Te", "8f", 0.1606, 0.452, 0.5642], ["F", "8f", 0.061, 0.2538, 0.555], ["F", "8f", 0.0737, 0.4389, 0.8695], ["F", "8f", 0.1094, 0.2747, 0.1522], ["F", "8f", 0.1676, 0.0968, 0.4625], ["F", "8f", 0.2024, 0.2612, 0.7485]], "relaxed_in": "r²SCAN+rVV10", "starting_structure": "a calculated one from the Materials Project"}, "ground_state": {"method": "r²SCAN+rVV10", "program": "our DFT code", "energy_above_hull_meV_per_atom": 0, "magnetic_order": "none"}, "notes_on_the_results": {"notes": ["VASP then ran HSE06 on three of the defect's structures and on the perfect cell, with the atoms held. Those are the states that were stable in r²SCAN or might become so, and the hybrid hasn't tested any other charge. The valence-band top is the perfect cell's highest level, moved by r²SCAN's step from its k-point to the true top, and the gap of 6.6 eV is HSE06's by our DFT code. These values leave out spin–orbit coupling, which narrows the ground state's gap by 0.10 eV.", "As the Fermi level rises through the gap, the defect's charge goes from +1 to 0, then −1. (+1/0) lies 1.97 eV above the valence-band top and 4.59 eV below the conduction-band bottom. (0/−1) lies 2.38 eV above the valence-band top and 4.18 eV below the conduction-band bottom.", "Counting from the valence-band top, the study from r²SCAN+rVV10's energies, in the same gap, has (+1/0) unsettled at 1.17 eV; (0/−1) at 3.12 eV. That study's energy at a charge of 0 isn't plain r²SCAN's, whose self-interaction tends to spread a carrier. The trapped hole's energy is taken from its orbital, as calculated in the same structure without that carrier.", "At a charge of −1, it has 1 Te at 1.98 Å. At a charge of 0, with one unpaired electron and 81% of the atoms' spin on one Te and three F, it has 1 Te at 1.92 Å. At a charge of +1, it has 1 Te at 1.85 Å, and one F atom has moved 1.5 Å off its site.", "With self-interaction taken out, the study in r²SCAN traps a hole 3.12 eV from the valence-band top, at a charge of 0. Methods can differ by half an eV or more on such a carrier, even on one structure.", "In the study in r²SCAN, the last hole at a charge of +1 is bound hardly more deeply, if at all, than one that traps itself in the perfect crystal, which gains 1.22 eV with its self-interaction avoided. So it may belong or pass to the host, and that charge may not be stable. HSE06 often makes so wide a gap too narrow, by a few tenths of an eV or, in the widest, by over 2 eV, so levels may lie further from one edge or both than is given, and one just inside the true gap may be missed."]}, "run_times": {"this_property": ["Our DFT code, r²SCAN single point (26 atoms, 30 k-points): 13 s on 4 vCPUs (AMD EPYC).", "Our DFT code, r²SCAN single point (26 atoms, 108 k-points): 18 s on 16 vCPUs (AMD EPYC).", "Our DFT code, r²SCAN single point with band energies, 3 runs (26 atoms, 30 k-points): from 12 s (bands at 33 k-points) to 14 s (bands at 67 k-points) on 16 vCPUs (AMD EPYC), summing to 39 s.", "Our DFT code, HSE06 single point with band energies (26 atoms, 16 k-points, bands at 4 k-points): 2.2 min on 16 vCPUs (AMD EPYC).", "Our DFT code, r²SCAN single point with band energies (26 atoms, 60 k-points, bands at 4 k-points): 23 s on 4 vCPUs (Intel Xeon 6975P-C).", "Our DFT code, r²SCAN DFPT Γ-point phonons, permittivity and Born charges with their ground state (26 atoms, 30 k-points, further k-points of its own for the field's response): 77 s on 16 vCPUs (AMD EPYC).", "pydefect, finite-size charge corrections, 17 runs: 2 to 4 s each on 4 vCPUs, summing to 42 s.", "Its runs, timed or not, include those on the perfect crystal, and the semilocal search for the defect's structures."]}}